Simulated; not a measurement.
{"formula": "Sc2Ni2Ag", "space_group": "P4/mbm", "property": "Bader charges", "method": {"name": "r²SCAN, with Bader's analysis of the density", "program": "our DFT code", "known_error": "In our tests on over 100 crystals, our DFT code's and VASP's mean charges of an element differed by 0.01 e in the median, and by about 0.3 e at most, in perchlorates, where our DFT code's match a calculation with all the electrons."}, "notes": ["A Bader charge is not an oxidation state: in a salt it's usually smaller, and in an alloy it also counts how the atoms share the space.", "Our own script averages the atoms' charges, and gives any maximum of the density on a bond between two like atoms of a non-metal or metalloid to those atoms.", "Electrons between the atoms, as in an electride, count as an atom's unless the density has a maximum there."], "structure": {"cell": {"a": 7.027, "c": 3.284}, "sites": [["Sc", "4g", 0.1706, 0.6706, 0], ["Ni", "4h", 0.3755, 0.8755, 0.5], ["Ag", "2b", 0, 0, 0.5]], "relaxed_in": "r²SCAN", "starting_structure": "a calculated one from the Alexandria database"}, "values": {"mean_charges_e": {"Sc": 1.54, "Ni": -1.16, "Ag": -0.77}, "mean_basin_volumes_Å3": {"Sc": 10.9, "Ni": 18.4, "Ag": 22.6}}, "ground_state": {"method": "r²SCAN", "program": "our DFT code", "energy_above_hull_meV_per_atom": 38, "magnetic_order": "none"}, "run_times": {"this_property": ["Our DFT code, r²SCAN single point with Bader charges (10 atoms, 500 k-points): 28 s on 4 vCPUs (AMD EPYC)."]}}